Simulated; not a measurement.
{"formula": "La5Ir2Au2", "space_group": "Cmce", "property": "electric field gradients and quadrupole couplings", "method": {"name": "r²SCAN", "program": "dft", "known_error": "These runs use's own PAW data, which differ from the ground state's."}, "notes": ["The gradients are for atoms at rest. Vzz is the tensor's principal value of largest size. A coupling is the size of eQVzz/h, for the isotope's tabulated quadrupole moment Q (Stone, IAEA, INDC(NDS)-0833, 2021). A site's number counts its element's sites in the structure's order.", "Spin–orbit coupling is left out, which can move the gradients at and beside Ir and Au. In our tests it moved some heavy elements' by next to nothing, and Bi's in Bi₂Se₃ by over half."], "caution": "Some of these results are doubtful; see the notes after them.", "structure": {"cell": {"a": 15.47, "b": 7.895, "c": 8.049}, "sites": [["La", "4a", 0, 0, 0], ["La", "16g", 0.1269, 0.1691, 0.3308], ["Ir", "8f", 0, 0.1342, 0.6315], ["Au", "8d", 0.208, 0, 0]], "relaxed_in": "r²SCAN", "starting_structure": "a calculated one from the Alexandria database"}, "values": {"sites": {"La1": {"Vzz_1e21_V_per_m2": 4.08, "asymmetry": 0.11, "isotope": "139La", "quadrupole_coupling_size_MHz": 20.3, "highest_NQR_line_MHz": 4.35}, "La2": {"Vzz_1e21_V_per_m2": -2.68, "asymmetry": 0.57, "isotope": "139La", "quadrupole_coupling_size_MHz": 13.3, "highest_NQR_line_MHz": 2.76}, "Ir": {"Vzz_1e21_V_per_m2": -13.9, "asymmetry": 0.56, "isotope": "191Ir", "quadrupole_coupling_size_MHz": 275, "highest_NQR_line_MHz": 145}, "Au": {"Vzz_1e21_V_per_m2": 5.72, "asymmetry": 0.66, "Vzz_axis": "at 53° to its shortest bond (to La)", "isotope": "197Au", "quadrupole_coupling_size_MHz": 75.6, "highest_NQR_line_MHz": 40.5}}}, "ground_state": {"method": "r²SCAN", "program": "dft", "energy_above_hull_meV_per_atom": 39, "magnetic_order": "none"}, "notes_on_the_results": {"notes": ["By Löwdin's projections in the DFT code, Au's d orbitals hold 9.61 electrons, and dxy + dx²−y² − (dxz + dyz)/2 − dz² is 0.00, with z along the axis of Vzz. These counts move charge from anions to cations, so they compare only between sites with like neighbours, and to about 0.03 electron. A positive imbalance makes Vzz more positive, but uneven p orbitals, which aren't counted, often outweigh it.", "The gradient at Au is less sure than the known error says. Those of linear gold(I) were 11 to 38% too small, and those of square-planar gold(III) up to 1.9 mm/s off, most of all where the measured one is near zero.", "The gradient at Ir is less sure than the known error says.", "At La1, La2 and Ir, a coarser mesh of k-points may change the gradient by up to a quarter, or by 0.04 × 10²¹ V/m² where it is small."]}, "run_times": {"this_property": ["r²SCAN single point with electric field gradients (18 atoms, 448 k-points): 3.6 min on 4 vCPUs (Intel Xeon).", "r²SCAN single point with electric field gradients on a coarser k-mesh as a check (18 atoms, 200 k-points): 2.6 min on 4 vCPUs (Intel Xeon).", "r²SCAN single point (18 atoms, 200 k-points): 47 s on 16 vCPUs (Intel Xeon).", "Together these used 37 vCPU-minutes."]}}